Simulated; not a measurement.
{"material": "amorphous SiO₂/largely crystalline HfO₂ with an oxide layer of 50% Mo and 50% Pr", "family": "dipole layers between amorphous silica and largely crystalline hafnia", "design": {"dopant": "Pr", "codopant": "Mo", "share": 50}, "added_cations_1e14_per_cm2": {"Mo": 3.63, "Pr": 3.63}, "method": "Learned potentials made this structure. NEP89 quenched the two films, and PET-MAD relaxed them, and then, with every mass set to 25 u, melted the middle of the stack at 5000 K, held it at 3200 K for 4.5 ps, cooled it to 1400 K in 9 ps and then to 100 K, and relaxed it. r²SCAN in our DFT code at 500 eV (PAW, Γ point, dipole correction) then relaxed it for up to 12 steps, towards 0.12 eV/Å. Atoms tagged 0 stayed where the potentials put them, and those tagged 2 moved as one body. The undoped stacks' and crystalline oxides' values were calculated beforehand in our DFT code, with the same PAW files. A threshold shift is the vacuum step of a blank, which is the same stack with a layer of HfO₂, less this stack's. The learned potential is poor for open 4f shells, so it melted La in place of Pr, and only the DFT relaxation tells the two apart. There Pr is trivalent, with its 4f electrons held in the core, so their levels are left out of the gap.", "check_against_measurements": "This method missed its check: for six elements, differences between mean shifts were 0.32 V off, where 0.25 was allowed and predicting no change gives 0.44. That supports a large change's direction, and not its size. The other quantities are unchecked. No measured shift was compared for Mo. No measured shift was compared for Pr.", "limits": "There is no silicon channel, gate metal or fixed charge, and the layer was put at the interface by hand. The potentials have no explicit long-range electrostatics. PET-MAD's energies favour large dipoles more than r²SCAN's do, so it probably exaggerates differences between layers. The slab's free faces can set its gap. The melt's height is fixed by an assumed volume for each oxide, which the added thickness mostly repeats.", "note": "This is one small glass. Its step scatters from glass to glass by 0.6 to 1.2 V, depending on the layer, so only the mean of many is a prediction. A state's shares are as our DFT code divides it among the atoms, and another division would give other shares.", "caution": "Some of these results are doubtful; see the notes after them.", "zero_of_the_shifts": "The blank only adds HfO₂ to HfO₂, which should shift nothing, yet its vacuum step lies 0.26 ± 0.05 V from that of the stack with no layer, for an unknown cause. So the zero of these shifts is unsure by about that much, and those from the blank were mostly more negative than the measured ones.", "threshold_shift_of_all_cells_V": {"mean": -0.447, "standard_error": 0.077, "cells": 127, "mean_from_the_stack_with_no_layer": -0.185}, "r2SCAN": {"vacuum_step_hafnia_less_silica_eV": -1.505, "slab_gap_eV": 2.555, "highest_filled_state_shares": {"O": 0.95, "Si": 0.04, "Hf": 0.0, "Pr": 0.01, "Mo": 0.0}, "lowest_empty_state_shares": {"O": 0.4, "Si": 0.01, "Hf": 0.02, "Pr": 0.0, "Mo": 0.57}, "threshold_shift_V": 0.091, "largest_force_left_eV_per_angstrom": 0.105, "dopants": {"Mo": {"effective_coordination_number": 4.12, "oxygen_bond_angstrom": 1.787, "share_of_its_oxygens_on_Si": 0.24, "share_of_its_oxygens_on_Hf": 0.35}, "Pr": {"effective_coordination_number": 5.68, "oxygen_bond_angstrom": 2.387, "share_of_its_oxygens_on_Si": 0.43, "share_of_its_oxygens_on_Hf": 0.57}}, "Si_O_Si_bridges": 40, "oxygens_on_one_Si": 15, "O_O_bonds": 0}, "structure_from_the_learned_potentials": {"cell_angstrom": [10.5, 10.5, 30.0], "elements": "O O O O O Si Si O Si Si Si O Si Si O O O Si O Si Si O O Si Si Si O O O O O Si O O O O O O O O Si O O O Si O O O O O O O O Si O O O Si Si O Si Si Si O Si O Si O O O O O Hf O O O Hf O Hf O O O O O O O Hf O O O Hf Hf O O O O Hf O O O O O O Hf Hf O Hf O Hf O O Hf O O Hf Hf O O Hf O Hf O Hf O Hf O Hf O O Hf O Hf O O Hf O O O O O O O Hf Hf O O Pr O O O O O O O O Mo Pr O Pr Mo O O O O Mo Pr O Mo O O", "tags": "10101100000011110010110100110001001100111010000101011100101101001011011021122222121211221221222121211111111222211122211221121112221212122121121111111111111111111111111111", "positions_angstrom": [[8.97, 7.672, 10.446], [6.463, 9.793, 5.181], [8.543, 5.708, 12.304], [7.145, 3.904, 5.562], [8.64, 9.223, 16.904], [9.278, 0.861, 8.922], [5.062, 9.721, 6.019], [4.737, 3.018, 6.105], [2.286, 0.317, 6.098], [1.471, 7.931, 7.367], [6.609, 5.971, 8.454], [3.157, 4.156, 7.835], [3.514, 4.829, 11.354], [8.478, 5.967, 10.766], [0.986, 8.078, 8.973], [6.027, 3.859, 12.535], [5.326, 6.929, 8.079], [5.747, 4.28, 6.296], [2.932, 3.786, 12.412], [3.699, 2.698, 7.295], [10.446, 8.612, 10.103], [1.97, 0.22, 12.766], [3.79, 0.089, 5.462], [5.69, 2.321, 12.549], [8.681, 3.822, 6.13], [6.807, 9.943, 8.448], [9.841, 10.049, 9.701], [4.514, 6.926, 14.668], [4.597, 8.189, 5.909], [6.177, 4.528, 7.847], [0.676, 4.201, 8.474], [4.16, 2.562, 10.015], [8.748, 3.639, 7.749], [8.982, 10.395, 5.242], [4.954, 1.869, 13.93], [7.02, 5.921, 10.009], [1.889, 9.407, 6.81], [8.011, 6.479, 7.733], [9.704, 2.239, 9.676], [7.644, 0.798, 8.846], [2.144, 4.139, 9.127], [4.516, 2.015, 8.514], [4.804, 1.729, 11.258], [9.978, 0.842, 7.458], [9.97, 1.032, 5.842], [5.452, 10.163, 7.558], [8.366, 7.775, 5.419], [2.501, 2.702, 9.885], [2.732, 6.909, 7.115], [4.146, 6.073, 12.207], [0.962, 0.732, 5.234], [0.828, 8.861, 14.194], [0.693, 8.648, 11.52], [3.419, 6.846, 13.46], [9.45, 2.54, 5.483], [2.49, 1.681, 6.972], [0.447, 5.056, 17.287], [7.912, 9.303, 5.76], [7.466, 8.574, 11.142], [6.692, 9.081, 9.804], [9.066, 6.73, 6.474], [0.306, 2.394, 20.354], [4.341, 6.862, 6.77], [4.889, 5.607, 5.865], [1.63, 9.184, 12.727], [9.337, 5.275, 5.792], [9.737, 3.723, 9.006], [9.51, 0.774, 13.911], [0.046, 7.358, 6.804], [2.37, 5.309, 10.245], [9.408, 4.919, 10.012], [7.828, 9.237, 7.394], [9.518, 9.411, 23.279], [3.649, 2.462, 16.103], [0.819, 1.205, 19.364], [0.13, 0.662, 23.0], [6.849, 7.661, 24.37], [5.698, 2.411, 24.809], [4.258, 2.409, 23.29], [2.89, 9.403, 24.752], [8.894, 9.471, 21.099], [0.446, 5.912, 24.815], [1.538, 2.36, 21.388], [5.698, 5.915, 24.809], [9.287, 7.411, 19.099], [9.354, 2.4, 21.087], [6.85, 4.162, 24.375], [2.888, 5.906, 24.763], [3.975, 9.386, 21.11], [0.131, 4.16, 23.003], [9.515, 2.412, 23.282], [2.906, 7.652, 20.556], [2.852, 0.66, 22.804], [5.378, 4.159, 22.994], [2.889, 2.402, 24.768], [6.75, 2.728, 20.481], [9.516, 5.912, 23.278], [4.053, 2.545, 21.171], [0.446, 2.409, 24.819], [3.389, 3.573, 18.968], [5.88, 0.458, 20.184], [1.491, 9.208, 20.468], [2.329, 6.468, 16.455], [5.026, 2.196, 19.364], [4.09, 7.249, 16.737], [5.949, 3.222, 17.877], [10.297, 5.691, 19.1], [5.379, 7.658, 22.984], [4.261, 5.908, 23.289], [2.856, 7.647, 22.804], [8.137, 2.415, 24.747], [7.926, 7.602, 20.617], [7.6, 6.627, 16.12], [3.834, 5.864, 21.154], [1.598, 7.657, 24.389], [1.596, 4.156, 24.395], [8.106, 4.161, 22.79], [5.762, 8.677, 16.841], [6.893, 4.828, 17.243], [8.105, 0.666, 22.79], [6.846, 0.662, 24.373], [9.356, 5.759, 21.096], [2.484, 0.438, 20.754], [8.137, 9.412, 24.74], [2.669, 4.224, 20.699], [3.751, 8.082, 18.679], [7.752, 0.843, 20.659], [2.853, 4.149, 22.811], [0.447, 9.409, 24.816], [4.263, 9.408, 23.281], [8.376, 4.713, 18.747], [1.598, 0.657, 24.391], [5.287, 5.898, 17.401], [0.134, 7.662, 22.995], [7.749, 4.426, 20.712], [5.698, 9.411, 24.803], [8.138, 5.915, 24.742], [5.514, 0.764, 17.581], [8.108, 7.659, 22.788], [3.246, 9.195, 15.883], [6.683, 8.581, 19.484], [5.376, 0.661, 22.988], [5.152, 9.668, 18.815], [5.601, 2.109, 16.025], [2.958, 8.27, 12.861], [4.592, 4.115, 10.328], [10.091, 9.647, 18.929], [1.257, 0.728, 16.004], [1.579, 6.156, 19.979], [0.818, 8.654, 17.079], [6.624, 7.612, 12.023], [6.693, 3.858, 15.538], [2.097, 6.037, 13.962], [3.518, 0.688, 19.103], [7.139, 1.516, 12.52], [1.529, 9.503, 15.764], [1.842, 2.774, 17.43], [0.617, 3.793, 19.609], [2.568, 2.147, 13.809], [1.03, 5.497, 15.465], [10.061, 6.161, 14.968], [8.198, 9.717, 12.009], [6.689, 6.0, 20.742], [1.184, 3.718, 15.19], [7.937, 0.278, 13.606], [6.64, 5.752, 13.488], [7.544, 8.847, 14.376], [7.401, 8.395, 16.087], [7.053, 0.767, 15.099], [8.613, 0.806, 18.983]]}, "structure_after_r2SCAN": {"cell_angstrom": [10.5, 10.5, 30.0], "elements": "O O O O O Si Si O Si Si Si O Si Si O O O Si O Si Si O O Si Si Si O O O O O Si O O O O O O O O Si O O O Si O O O O O O O O Si O O O Si Si O Si Si Si O Si O Si O O O O O Hf O O O Hf O Hf O O O O O O O Hf O O O Hf Hf O O O O Hf O O O O O O Hf Hf O Hf O Hf O O Hf O O Hf Hf O O Hf O Hf O Hf O Hf O Hf O O Hf O Hf O O Hf O O O O O O O Hf Hf O O Pr O O O O O O O O Mo Pr O Pr Mo O O O O Mo Pr O Mo O O", "tags": "10101100000011110010110100110001001100111010000101011100101101001011011021122222121211221221222121211111111222211122211221121112221212122121121111111111111111111111111111", "positions_angstrom": [[8.96, 7.689, 10.463], [6.463, 9.793, 5.181], [8.505, 5.702, 12.309], [7.145, 3.904, 5.562], [8.482, 9.326, 16.759], [9.263, 0.877, 8.913], [5.062, 9.721, 6.019], [4.737, 3.018, 6.105], [2.286, 0.317, 6.098], [1.471, 7.931, 7.367], [6.609, 5.971, 8.454], [3.157, 4.156, 7.835], [3.512, 4.899, 11.31], [8.46, 5.977, 10.775], [0.979, 8.093, 8.967], [5.902, 3.937, 12.482], [5.326, 6.929, 8.079], [5.747, 4.28, 6.296], [2.92, 3.89, 12.38], [3.699, 2.698, 7.295], [10.428, 8.628, 10.084], [1.899, 0.343, 12.721], [3.79, 0.089, 5.462], [5.616, 2.395, 12.5], [8.681, 3.822, 6.13], [6.807, 9.943, 8.448], [9.802, 10.05, 9.68], [4.434, 7.036, 14.594], [4.597, 8.189, 5.909], [6.177, 4.528, 7.847], [0.676, 4.201, 8.474], [4.141, 2.601, 9.99], [8.748, 3.639, 7.749], [8.982, 10.395, 5.242], [4.848, 1.919, 13.854], [7.011, 5.931, 10.008], [1.889, 9.407, 6.81], [8.011, 6.479, 7.733], [9.697, 2.249, 9.678], [7.631, 0.813, 8.828], [2.139, 4.163, 9.116], [4.516, 2.015, 8.514], [4.771, 1.762, 11.22], [9.978, 0.842, 7.458], [9.97, 1.032, 5.842], [5.452, 10.163, 7.558], [8.366, 7.775, 5.419], [2.486, 2.73, 9.876], [2.732, 6.909, 7.115], [4.114, 6.18, 12.136], [0.962, 0.732, 5.234], [0.777, 8.97, 14.131], [0.672, 8.711, 11.496], [3.368, 6.974, 13.361], [9.45, 2.54, 5.483], [2.49, 1.681, 6.972], [0.3, 5.183, 17.118], [7.912, 9.303, 5.76], [7.469, 8.618, 11.148], [6.694, 9.084, 9.797], [9.066, 6.73, 6.474], [0.049, 2.57, 20.157], [4.341, 6.862, 6.77], [4.889, 5.607, 5.865], [1.594, 9.304, 12.681], [9.337, 5.275, 5.792], [9.732, 3.735, 9.011], [9.455, 0.875, 13.877], [0.046, 7.358, 6.804], [2.362, 5.359, 10.2], [9.4, 4.94, 10.006], [7.828, 9.237, 7.394], [9.236, 9.584, 23.092], [3.497, 2.644, 15.979], [0.536, 1.399, 19.134], [-0.151, 0.834, 22.812], [6.568, 7.833, 24.183], [5.416, 2.584, 24.622], [3.977, 2.582, 23.102], [2.608, 9.575, 24.564], [8.677, 9.644, 20.917], [0.164, 6.084, 24.628], [1.261, 2.5, 21.208], [5.417, 6.087, 24.622], [9.031, 7.574, 18.91], [9.095, 2.568, 20.884], [6.569, 4.334, 24.188], [2.607, 6.078, 24.576], [3.699, 9.571, 20.923], [-0.15, 4.332, 22.815], [9.234, 2.584, 23.095], [2.642, 7.825, 20.371], [2.571, 0.832, 22.617], [5.097, 4.332, 22.806], [2.608, 2.574, 24.581], [6.502, 2.897, 20.307], [9.235, 6.084, 23.091], [3.775, 2.724, 20.987], [0.165, 2.581, 24.632], [3.152, 3.768, 18.79], [5.577, 0.66, 20.05], [1.226, 9.394, 20.257], [2.184, 6.6, 16.328], [4.775, 2.387, 19.193], [3.936, 7.377, 16.637], [5.77, 3.377, 17.725], [10.075, 5.866, 18.89], [5.098, 7.83, 22.797], [3.98, 6.08, 23.102], [2.574, 7.82, 22.616], [7.856, 2.588, 24.56], [7.693, 7.761, 20.442], [7.417, 6.747, 15.947], [3.566, 6.039, 20.973], [1.317, 7.829, 24.201], [1.315, 4.329, 24.208], [7.824, 4.334, 22.603], [5.611, 8.821, 16.76], [6.719, 4.975, 17.096], [7.824, 0.838, 22.603], [6.565, 0.834, 24.185], [9.12, 5.929, 20.917], [2.22, 0.616, 20.559], [7.856, 9.584, 24.553], [2.41, 4.404, 20.513], [3.536, 8.238, 18.535], [7.472, 0.991, 20.466], [2.572, 4.322, 22.624], [0.166, 9.582, 24.629], [3.981, 9.58, 23.094], [8.212, 4.823, 18.566], [1.317, 0.83, 24.203], [5.129, 6.048, 17.338], [-0.148, 7.834, 22.807], [7.537, 4.574, 20.523], [5.417, 9.584, 24.615], [7.856, 6.088, 24.555], [5.291, 0.915, 17.438], [7.827, 7.832, 22.6], [3.132, 9.334, 15.815], [6.446, 8.811, 19.399], [5.095, 0.834, 22.8], [4.899, 9.852, 18.686], [5.446, 2.254, 15.904], [2.951, 8.422, 12.792], [4.566, 4.162, 10.273], [9.828, 9.812, 18.77], [1.182, 0.908, 15.877], [1.324, 6.35, 19.797], [0.681, 8.853, 17.03], [6.618, 7.659, 12.019], [6.529, 4.028, 15.39], [2.007, 6.193, 13.821], [3.251, 0.883, 18.909], [7.09, 1.639, 12.459], [1.42, 9.664, 15.698], [1.611, 2.948, 17.269], [0.391, 3.985, 19.458], [2.476, 2.267, 13.784], [0.916, 5.649, 15.294], [9.954, 6.346, 14.827], [8.159, 9.808, 11.984], [6.472, 6.144, 20.492], [1.057, 3.862, 15.017], [7.871, 0.411, 13.561], [6.562, 5.804, 13.453], [7.307, 9.035, 14.271], [7.209, 8.527, 15.959], [6.989, 0.951, 15.04], [8.286, 0.944, 18.781]]}, "notes_on_the_results": {"known_limit": "Where our DFT code holds a lanthanide's 4f shell in the core, it uses pslibrary's PAW files with an added f projector. That projector was set by agreement with VASP, so a repeat in VASP isn't wholly independent. "}, "run_times": ["melt and quench of 2 cells with the learned potential PET-MAD, 64 runs (170 atoms): 4,188 to 8,327 s each on 4 vCPUs (AMD EPYC).", "r²SCAN relaxation in our DFT code, 128 runs (170 atoms): 178 to 1,289 s each on 16 vCPUs (AMD EPYC, Intel Xeon).", "HSE06 single point in our DFT code, 4 runs (170 atoms): 519 to 1,327 s each on 16 vCPUs (AMD EPYC, Intel Xeon)."]}